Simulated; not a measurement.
{"formula": "PtS2", "space_group": "P-3m1", "property": "point defect", "of": {"defect": "F on S's site"}, "method": {"name": "HSE06 supercell at one k-point, with the atoms held where r²SCAN+rVV10 left them after a search in PBEsol, and corrected for its size", "program": "VASP 6.6.1, with our DFT code for the band gap and the permittivities, our DFT code for the step to the valence-band top, and pydefect 0.10.1 for the correction", "known_error": "Twenty donors' levels were 0.13 eV from measured ones on average, but the eight deeper than 0.1 eV were 0.3 off and the worst 1.2. Any check of this hybrid's levels against measurement, here or in the notes, used r²SCAN's step from the supercell's highest filled level to the valence-band top. None was repeated with the hybrid's own step, which is used here. That step is calculated in our DFT code, and is taken to be the same in VASP."}, "notes": ["Charges from +1 to −1 were calculated, in a supercell of 54 atoms whose images lie 10.7 Å apart. There, at one mean-value k-point, away from Γ, VASP relaxed ten defect structures with PBEsol, and then, with r²SCAN+rVV10, the best at each charge that the defect held. A relaxation stops, often at its first step in the second functional, once it is predicted to gain under 4 meV more in the first or 8 meV in the second, and that gain is counted. One that runs out of steps may have up to 50 meV left. The size correction (after Kumagai and Oba) uses a static permittivity of 9.8 to 19.3 by axis.", "Only the nearest neighbours are listed, so longer bonds may be left out."], "caution": "The crystal's structure or ground state is in some doubt; see the notes after the results.", "structure": {"cell": {"a": 3.552, "c": 5.128}, "sites": [["Pt", "1a", 0, 0, 0], ["S", "2d", "1/3", "2/3", 0.2391]], "relaxed_in": "r²SCAN+rVV10", "starting_structure": "a calculated one from the Open Quantum Materials Database"}, "values": {"host_band_gap_eV": 1.22, "stable_charges": [1, 0, -1], "transition_levels": [{"charges": "+1/0", "above_valence_band_eV": 0.47, "below_conduction_band_eV": 0.75}, {"charges": "0/-1", "above_valence_band_eV": 0.95, "below_conduction_band_eV": 0.27}]}, "ground_state": {"method": "r²SCAN+rVV10", "program": "our DFT code", "energy_above_hull_meV_per_atom": 0, "magnetic_order": "none"}, "notes_on_the_results": {"notes": ["VASP then ran HSE06 on three of the defect's structures and on the perfect cell, with the atoms held. Those are the states that were stable in r²SCAN or might become so, and the hybrid hasn't tested any other charge. The valence-band top is the perfect cell's highest level, moved by HSE06's own step from its k-point to the true top, and the gap of 1.2 eV is HSE06's by our DFT code. These values leave out spin–orbit coupling, which widens the ground state's gap by 0.05 eV. The step from the perfect cell's highest filled level to the valence-band top is 0.23 eV, by two HSE06 runs in our DFT code on r²SCAN+rVV10's structures: the perfect supercell at its one k-point, and the crystal's own cell on a k-mesh. Having only one k-point shifts that level, usually downwards through the exact exchange, and counting the step from it cancels that error.", "As the Fermi level rises through the gap, the defect's charge goes from +1 to 0, then −1. (+1/0) lies 0.47 eV above the valence-band top and 0.75 eV below the conduction-band bottom. (0/−1) lies 0.95 eV above the valence-band top and 0.27 eV below the conduction-band bottom.", "Counting from the valence-band top, the study from r²SCAN+rVV10's energies, in the same gap, has (+1/0) at 0.46 eV; (0/−1) at 0.86 eV.", "At a charge of +1, it has 3 Pt at 2.27 to 2.30 Å, where S had 3 Pt at 2.39 Å, and lies 0.3 Å off the site. At a charge of 0, with one unpaired electron and 56% of the atoms' spin on two Pt and one S, it has 3 Pt at 2.24 to 2.34 Å, where S had 3 Pt at 2.39 Å, and lies 0.3 Å off the site. At a charge of −1, it has 3 Pt at 2.16 to 2.49 Å, where S had 3 Pt at 2.39 Å.", "The remaining notes are on the crystal's structure and ground state.", "The crystal's relaxation began in space group C2/m with 3 atoms in the primitive cell, and ended within 0.03 Å of the higher symmetry of space group P-3m1.", "At its size, the gap in r²SCAN+rVV10 is typically 20 to 40% too narrow, by our tests, and can be under half the real one."]}, "run_times": {"this_property": ["Our DFT code, r²SCAN single point, 2 runs (3 atoms): 4 s (240 k-points) and 8 s (864 k-points) on 4 vCPUs.", "Our DFT code, r²SCAN single point with band energies, 3 runs (3 atoms, 450 k-points): from 4 s (bands at 47 k-points) to 7 s (bands at 232 k-points) on 4 vCPUs, summing to 15 s.", "Our DFT code, HSE06 single point with band energies (3 atoms, 288 k-points, bands at 3 k-points): 12 s on 16 vCPUs (AMD EPYC).", "Our DFT code, HSE06 single point (3 atoms, 288 k-points): 9 s on 16 vCPUs (Intel Xeon).", "Our DFT code, r²SCAN single point with band energies (3 atoms, 384 k-points, bands at 4 k-points): 4 s on 4 vCPUs (Intel Xeon).", "Our DFT code, r²SCAN DFPT Γ-point phonons, permittivity and Born charges with their ground state (3 atoms, 450 k-points, 1,323-point k-mesh for the density and further k-points of its own for the field's response): 48 s on 4 vCPUs (Intel Xeon).", "pydefect, finite-size charge corrections, 11 runs: 2 to 3 s each on 4 vCPUs, summing to 26 s.", "Our DFT code, HSE06 single point of the perfect supercell for the step to the valence-band top (54 atoms, 1 k-point): 10 s on 16 vCPUs (Intel Xeon).", "Our DFT code, HSE06 single point with band edges for the step to the valence-band top (3 atoms, 320 k-points): 3 s on 16 vCPUs (Intel Xeon).", "Its runs, timed or not, include those on the perfect crystal, and the semilocal search for the defect's structures."]}}